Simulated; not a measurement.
{"formula": "Sr2SnIrO6", "space_group": "P2_1/c", "property": "Mössbauer parameters", "of": {"nucleus": "119Sn"}, "method": {"name": "r²SCAN", "program": "dft", "known_error": "In our tests its isomer shifts missed 27 measured ones by 0.12 mm/s on average, and its splittings were typically a quarter off, and too large for tin(II)."}, "notes": ["The parameters are for atoms at rest. Velocities are for the γ ray of 23.87 keV. The splitting has the sign of eQVzz, for the excited level's tabulated quadrupole moment Q of −132 mb (Stone, IAEA, INDC(NDS)-0833, 2021).", "The hyperfine field rests on the calculated magnetic order, leaves out its orbital and dipolar parts, and isn't given as a value. At Sb in Pd₂MnSb it was 15% too large (Phys. Rev. C 13, OSTI 7362589).", "The isomer shift is against CaSnO₃ or SnO₂, from the density at the nucleus by a straight line that is fitted to the measured shifts of 27 sites. How well it ranks similar crystals hasn't been tested.", "Spin–orbit coupling is left out, which can move the gradients at and beside Sn and Ir. In our tests it moved some heavy elements' by next to nothing, and Bi's in Bi₂Se₃ by over half.", "The gradients are those of the magnetic state, whose order, uneven filling of the orbitals or slight distortion can give a site a gradient or an asymmetry that the structure's symmetry forbids.", "The remaining notes are on the crystal's structure and ground state.", "The ground state's band edges weren't searched for again with spin–orbit coupling, so its gap with that may be too wide. The ground state's two gaps alone don't show whether spin–orbit coupling has inverted the bands.", "With spin–orbit coupling a gap in r²SCAN is usually too narrow, unless the bands are inverted, so it needn't be nearer the real one than the gap without.", "The magnetic orders were compared without spin–orbit coupling, which is strong on Ir, and can change which is lowest.", "r²SCAN can choose the wrong magnetic order, or give one to a crystal that really has none."], "caution": "The crystal's structure or ground state is in some doubt; see the notes after the results.", "structure": {"cell": {"a": 5.648, "b": 5.691, "c": 9.754, "beta": 125.1}, "sites": [["Sr", "4e", 0.2568, 0.0312, 0.7506], ["Sn", "2a", 0, 0, 0], ["Ir", "2d", 0.5, 0, 0.5], ["O", "4e", 0.1877, 0.016, 0.2542], ["O", "4e", 0.2493, 0.7089, 0.033], ["O", "4e", 0.3231, 0.2111, 0.036]], "relaxed_in": "r²SCAN", "starting_structure": "a calculated one from the Alexandria database"}, "values": {"sites": {"Sn": {"isomer_shift_mm_per_s": 0.14, "quadrupole_splitting_mm_per_s": 0.35, "Vzz_1e21_V_per_m2": -4.15, "asymmetry": 0.3, "Vzz_axis": "towards a neighbouring O", "contact_hyperfine_field_T": null}}}, "ground_state": {"method": "r²SCAN", "program": "dft", "energy_above_hull_meV_per_atom": 56, "magnetic_order": "antiferromagnetic"}, "notes_on_the_results": {"notes": ["At Sn the calculation gives a contact hyperfine field of zero.", "By Löwdin's projections, Sn's valence shell holds 0.76 s and 1.49 p electrons, of which the p orbital along the axis of Vzz holds 0.50 electrons, and the two across it 0.50 each on average. These counts move charge from anions to cations, so they compare only between sites with like neighbours, and to about 0.03 electron. In our tests an imbalance of under 0.2 electron followed the gradient poorly. In a few test crystals an s electron was worth about +3.6 mm/s of shift, and a p electron −0.4.", "The remaining notes are on the crystal's structure and ground state.", "Without a U, the gap in r²SCAN of a compound with moments on an open d shell can be several times too narrow."]}, "run_times": {"this_property": ["r²SCAN single point with electric field gradients (40 atoms, 80 k-points, spin-polarised): 44 s on 16 vCPUs (AMD EPYC).", "r²SCAN single point (40 atoms, 80 k-points, spin-polarised): 63 s on 16 vCPUs (AMD EPYC).", "Together these used 29 vCPU-minutes."]}}